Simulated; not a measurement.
{"formula": "Fe8Co2Rh", "space_group": "C2/m", "property": "magnetocrystalline anisotropy and orbital moments", "method": {"name": "r²SCAN with spin–orbit coupling, in the projected form, by second variation, summed by tetrahedra, without the spins' canting", "program": "dft", "known_error": "On 20 ferromagnetic metals in our tests, given their measured structures and orders, it had the measured easy direction for 16 and the anisotropy constant within a factor of two for 10, but another order can reverse its sign. r²SCAN has no unique form for spins that can tilt. On 60 random magnets with small cells, in the DFT code but with smearing, older PAW data and coarser k-meshes, the spin–orbit part in its multicollinear form, which we trust less, differed from the projected form's by a median of 21%, and had the other sign for 6."}, "notes": ["The anisotropy is for 0 K, and includes the dipolar energy. We haven't tested the orbital moments against measurements.", "An element's sites are numbered as they come in the structure.", "The remaining notes are on the crystal's structure and ground state.", "r²SCAN puts the magnetic metals Cr, Fe and Co too low in energy beside many of their compounds, so one that has been made can seem unstable, most of all where that element is among its competing phases.", "r²SCAN can give a metal moments that are too large, or that the real one lacks, and can choose the wrong order."], "caution": "Some of these results are doubtful; see the notes after them.", "structure": {"cell": {"a": 14.678, "b": 2.871, "c": 6.438, "beta": 105.36}, "sites": [["Fe", "4i", 0.0937, 0, 0.4561], ["Fe", "4i", 0.1834, 0, 0.903], ["Fe", "4i", 0.3586, 0, 0.8143], ["Fe", "4i", 0.4537, 0, 0.28], ["Co", "4i", 0.2726, 0, 0.3657], ["Rh", "2a", 0, 0, 0]], "relaxed_in": "r²SCAN", "starting_structure": "a calculated one from the Alexandria database"}, "values": {"anisotropy_constant_MJ_per_m3": 0.019, "anisotropy_energy_meV_per_magnetic_atom": 0.0015, "easy_axis": "b", "hard_axis": "[−0.14 0 1]", "direction_is_clear_of_the_k_point_error": false, "spin_magnetisation_T": 2.37, "orbital_moments_μB": {"spins along b": {"Fe1": 0.053, "Fe2": 0.053, "Fe3": 0.056, "Fe4": 0.055, "Co": 0.073, "Rh": 0.059}, "spins along [0.81 0 1]": {"Fe1": 0.053, "Fe2": 0.051, "Fe3": 0.055, "Fe4": 0.053, "Co": 0.072, "Rh": 0.053}}}, "ground_state": {"method": "r²SCAN", "program": "dft", "energy_above_hull_meV_per_atom": 24, "magnetic_order": "ferromagnetic"}, "notes_on_the_results": {"notes": ["Spin–orbit coupling is added to the collinear state by second variation. In r²SCAN the spin moments within atomic spheres are Fe1 2.83, Fe2 2.85, Fe3 2.98, Fe4 2.94, Co 1.98, Rh 0.93 μB. The magnetic atoms are taken to be those of Fe1, Fe2, Fe3, Fe4 and Co.", "The easiest direction comes out as b. Spins along [0.81 0 1] cost 0.0015 meV per magnetic atom more, and along [−0.14 0 1], the hardest, 0.0270. The barrier between the first two is K = 0.0186 MJ/m³, to within about 0.0163 from the k-points and how they are summed. K is too near its error, so which direction is easier isn't settled.", "In meV per magnetic atom, the energy along [0.81 0 1] less that along b is made of +0.0001 from spin–orbit coupling in second variation with smearing, −0.0016 from removing the smearing and +0.0030 from the dipolar fields between the atoms (without a sample's shape). Half the change in each element's spin–orbit energy is Fe −0.0004, Co +0.0099, Rh −0.0090. That splits what two elements cause together equally between them, and would add up to the first part if second order were exact. The shares leave out what removing the smearing adds, so they are at best a rough guide to which element causes the anisotropy.", "Orbital moments are means over a site's atoms, projected on orthogonalised (Löwdin) atomic orbitals, in second variation, and positive where parallel to the atom's spin.", "The anisotropy field 2|K|/M would be 0.0197 T and the hardness 0.06, but no field, magnetic hardness or energy product is given as a value, since K's sign isn't settled.", "The elements' parts nearly cancel, so second variation may be far off a self-consistent result.", "The dipolar part is summed over the spin density of the run without spin–orbit coupling. It leaves out each atom's field on itself, taking an atom to be all the points that lie nearest to it. With touching spheres as the atoms, it would be +0.0028 meV per magnetic atom, in place of +0.0030.", "In its projected form, r²SCAN sees the spin density only along the direction that is being tested, so a tilt of the spins away from that direction has no exchange field. Symmetry lets the spins cant when they lie along some of these directions. The projected form leaves out the energy of that canting, which can exceed the whole anisotropy, and reverse its sign.", "The finest k-mesh has 3,240 points. The directions' energies are summed on it by tetrahedra, which have no smearing but converge more slowly with the k-mesh. The density, the spin and orbital moments and the elements' shares have a Gaussian smearing of 0.1 eV. The PAW data and the cutoff, of 561 eV, are the defaults of the DFT code.", "The remaining notes are on the crystal's structure and ground state.", "The ground state leaves out spin–orbit coupling, which is strong on Rh, and can change or remove the moments, and with them the order and any gap."]}, "run_times": {"this_property": ["r²SCAN single point (11 atoms, 405 k-points, spin-polarised): 23 s on 8 vCPUs (Intel Xeon).", "NumPy and SciPy, dipolar sum over the spin density: 3 s on 8 vCPUs (Intel Xeon).", "r²SCAN single point with force-theorem magnetic anisotropy, continued from the converged state (11 atoms, 405 k-points, 3,240-point k-mesh for the non-self-consistent bands, spin-polarised): 6.8 min on 8 vCPUs (Intel Xeon).", "Together these used 58 vCPU-minutes."]}}